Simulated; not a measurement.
{"formula": "ZnSbN", "space_group": "Cm", "property": "Mössbauer parameters", "of": {"nucleus": "121Sb"}, "method": {"name": "r²SCAN+rVV10", "program": "dft", "known_error": "In our tests its isomer shifts missed 16 measured ones by 0.5 mm/s on average, and its quadrupole couplings missed 83 measured ones of various elements, three of them Sb's, by 10% in the median."}, "notes": ["The parameters are for atoms at rest. Velocities are for the γ ray of 37.13 keV. The coupling is eQVzz, for the ground level's tabulated quadrupole moment Q of −543 mb (Stone, IAEA, INDC(NDS)-0833, 2021). A site's number counts its element's sites in the structure's order.", "The isomer shift is against InSb, from the density at the nucleus by a straight line that is fitted to the measured shifts of 16 sites. In our tests that line put InSb itself at +0.47 mm/s, and not at zero. How well it ranks similar crystals hasn't been tested.", "Spin–orbit coupling is left out, which can move the gradients at and beside Sb. In our tests it moved some heavy elements' by next to nothing, and Bi's in Bi₂Se₃ by over half."], "caution": "Some of these results are doubtful; see the notes after them.", "values": {"sites": {"Sb1": {"isomer_shift_mm_per_s": -2.35, "quadrupole_coupling_mm_per_s": -9.69, "Vzz_1e21_V_per_m2": 22.1, "asymmetry": 0.44, "Vzz_axis": "along b"}, "Sb2": {"isomer_shift_mm_per_s": -2.35, "quadrupole_coupling_mm_per_s": -9.7, "Vzz_1e21_V_per_m2": 22.1, "asymmetry": 0.41, "Vzz_axis": "along b"}}, "mean_isomer_shift_mm_per_s": -2.35}, "structure": {"cell": {"a": 7.867, "b": 3.276, "c": 11.112, "beta": 102.21}, "sites": [["Zn", "2a", 0, 0, 0], ["Zn", "2a", 0.3201, 0, 0.1228], ["Sb", "2a", 0.0753, 0, 0.2567], ["Sb", "2a", 0.2448, 0, 0.866], ["N", "2a", 0.3814, 0, 0.5637], ["N", "2a", 0.5163, 0, 0.5523]], "relaxed_in": "r²SCAN+rVV10", "starting_structure": "a calculated one from the Alexandria database"}, "ground_state": {"method": "r²SCAN+rVV10", "program": "dft", "energy_above_hull_meV_per_atom": 110, "magnetic_order": "none"}, "notes_on_the_results": {"notes": ["At Sb1, a coarser mesh of k-points changes the quadrupole coupling by 0.55 mm/s.", "At Sb2, a coarser mesh of k-points changes the quadrupole coupling by 0.56 mm/s.", "By Löwdin's projections, Sb1's valence shell holds 1.89 s and 3.77 p electrons, of which the p orbital along the axis of Vzz holds 1.05 electrons, and the two across it 1.36 each on average; Sb2's valence shell holds 1.89 s and 3.77 p electrons, of which the p orbital along the axis of Vzz holds 1.05 electrons, and the two across it 1.36 each on average. These counts move charge from anions to cations, so they compare only between sites with like neighbours, and to about 0.03 electron. In our tests such counts followed large changes of a gradient, but not always those of about 10%. In a few test crystals an s electron was worth about −19 mm/s of shift, and a p electron +1.", "The remaining notes are on the crystal's structure and ground state.", "The crystal's relaxation moved far from the starting structure."]}, "run_times": {"this_property": ["r²SCAN+rVV10 single point with electric field gradients, 2 runs (6 atoms): 18 s (1,536 k-points) and 34 s (3,240 k-points) on 16 vCPUs (AMD EPYC).", "r²SCAN+rVV10 single point (6 atoms, 768 k-points): 22 s on 16 vCPUs (AMD EPYC).", "Together these used 20 vCPU-minutes."]}}